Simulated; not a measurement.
{"formula": "PuSI", "space_group": "Pmmn", "property": "orbital make-up of the electronic states", "method": {"name": "r²SCAN+rVV10, with Löwdin's projections of the states", "program": "our DFT code", "known_error": "In our tests on 61 crystals, our DFT code and VASP agreed within 0.05 eV on a centre and 1 point on a share nine times in ten, but another choice of orbitals often changes a share by 10 to 60% of itself, and typically moves a centre by 0.1 eV, or by 0.3 for an early metal's d and 0.7 for a metal's p."}, "notes": ["Our DFT code projects the states on free atoms' orbitals, made orthogonal by Löwdin's method, and our own script averages over energy, so counts and shares are approximate.", "A shell's centre is the mean energy of the middle 80% of its filled states, over all its element's atoms, and its marks are the means around their 10% and 90% points. Its count includes its share of the bonds, so a formally empty shell has one too.", "Energies are from the valence-band top, and states are counted down to −12 eV, or −17 for Pu 6d, S 3p and I 5p. A shell may have gaps between its marks, so its centre is a mean and needn't be a level. Weight in a distant band can pull a mark far out, and the centre too.", "In reality the 5f states of Pu are much changed by spin–orbit coupling and by correlation, which are left out, so their figures are only a rough guide.", "The shares of the highest filled and the lowest empty state are means over any states that are degenerate with them. Those within 0.3 eV can differ, since a flatter band nearby can outweigh that state.", "The rest of the states lies in shells that aren't named, such as most elements' outer s, or in no orbital, as between the atoms. Most metals' empty p shells aren't projected on, so their neighbours' counts and shares take in part of that weight.", "The d shell of Pu is wide enough to take in part of the neighbours' states, so its weight in the filled states can be too high.", "These states are calculated without spin–orbit coupling, which would split I 5p, and could mix or swap the make-up of the band edges.", "The remaining notes are on the crystal's structure and ground state.", "A partly filled 5f shell has several states in r²SCAN, and a calculation can end in one that is up to 0.1 eV per atom above the lowest, with another gap and another ranking of the magnetic orders.", "r²SCAN puts the filled 5f levels of plutonium too high and the empty ones too low, so the real gap may be much wider than r²SCAN's.", "The ground state's two gaps alone don't show whether spin–orbit coupling has inverted the bands.", "r²SCAN+rVV10 can choose the wrong magnetic order, or give one to a crystal that really has none."], "caution": "The crystal's structure or ground state is in some doubt; see the notes after the results.", "values": {"filled_shells": {"Pu 6d": {"electrons_per_atom": 2.0, "centre_eV": null, "lower_mark_eV": null, "upper_mark_eV": -2.3}, "Pu 5f": {"electrons_per_atom": 5.3, "centre_eV": -1.11, "lower_mark_eV": -2.4, "upper_mark_eV": -0.5}, "S 3p": {"electrons_per_atom": 4.5, "centre_eV": -3.42, "lower_mark_eV": -4.5, "upper_mark_eV": -2.2}, "I 5p": {"electrons_per_atom": 5.2, "centre_eV": -2.7, "lower_mark_eV": -3.8, "upper_mark_eV": -2.0}}, "shares_within_0.3_eV_of_the_valence_band_top_percent": {"Pu 5f": 63, "S 3p": 19, "I 5p": 11, "Pu 6d": 5, "the rest": 2}, "shares_within_0.3_eV_of_the_conduction_band_bottom_percent": {"Pu 5f": 91, "Pu 6d": 5, "I 5p": 2, "S 3p": 1, "the rest": 1}, "shares_of_the_highest_filled_state_percent": {"Pu 5f": 55, "S 3p": 25, "I 5p": 18, "Pu 6d": 1, "the rest": 1}, "shares_of_the_lowest_empty_state_percent": {"Pu 5f": 86, "Pu 6d": 11, "I 5p": 2, "the rest": 1}, "other_spins_edge_below_the_valence_band_top_eV": 1.72, "other_spins_edge_above_the_conduction_band_bottom_eV": 1.4, "top_and_bottom_have_opposite_spins": false}, "structure": {"origin_choice": 2, "cell": {"a": 4.401, "b": 5.417, "c": 9.02}, "sites": [["Pu", "2a", 0.25, 0.25, 0.1259], ["S", "2b", 0.25, 0.75, 0.0664], ["I", "2b", 0.25, 0.75, 0.6307]], "relaxed_in": "r²SCAN+rVV10", "starting_structure": "a calculated one, made by putting other elements into a structure from the Materials Project or the Crystallography Open Database and relaxing it with the learned potential PET-OMat"}, "ground_state": {"method": "r²SCAN+rVV10", "program": "our DFT code", "energy_above_hull_meV_per_atom": 42, "magnetic_order": "ferromagnetic", "kind_of_order_is_decided_in_this_method": false}, "notes_on_the_results": {"notes": ["Part of Pu 6d lies far down, among the s bands, which pull its lower mark down to −13.0 eV, and can pull its centre too, which comes out at −5.05 eV, so neither is given as a value.", "The remaining notes are on the crystal's structure and ground state.", "The ground state's moments on plutonium are the spins alone, without the orbital moments that spin–orbit coupling brings. The real moments on plutonium, and their order, may be quite different, or they may vanish.", "The magnetic order is undecided, since the lowest states are too close to rank with confidence."]}, "run_times": {"this_property": ["Our DFT code, r²SCAN+rVV10 single point with density of states (6 atoms, 168 k-points, 780-point k-mesh for the density of states, spin-polarised): 55 s on 16 vCPUs (Intel Xeon)."]}}